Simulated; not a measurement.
{"formula": "LaCu2PuO2Se2", "space_group": "P4mm", "property": "orbital make-up of the electronic states", "method": {"name": "r²SCAN, with Löwdin's projections of the states", "program": "our DFT code", "known_error": "In our tests on 61 crystals, our DFT code and VASP agreed within 0.05 eV on a centre and 1 point on a share nine times in ten, but another choice of orbitals often changes a share by 10 to 60% of itself, and typically moves a centre by 0.1 eV, or by 0.3 for an early metal's d and 0.7 for a metal's p."}, "notes": ["Our DFT code projects the states on free atoms' orbitals, made orthogonal by Löwdin's method, and our own script averages over energy, so counts and shares are approximate.", "A shell's centre is the mean energy of the middle 80% of its filled states, over all its element's atoms, and its marks are the means around their 10% and 90% points. Its count includes its share of the bonds, so a formally empty shell has one too.", "What a shell has below the lowest energy that is counted, as in the 2s bands of N, O and F, is left out, so its count can be short.", "Energies are from the valence-band top, and states are counted down to −12 eV. A shell may have gaps between its marks, so its centre is a mean and needn't be a level. Weight in a distant band can pull a mark far out, and the centre too.", "In reality the 5f states of Pu are much changed by spin–orbit coupling and by correlation, which are left out, so their figures are only a rough guide.", "The shares of the highest filled and the lowest empty state are means over any states that are degenerate with them. Those within 0.3 eV can differ, since a flatter band nearby can outweigh that state.", "The rest of the states lies in shells that aren't named, such as most elements' outer s, or in no orbital, as between the atoms. Most metals' empty p shells aren't projected on, so their neighbours' counts and shares take in part of that weight.", "The d shells of La and Pu are wide enough to take in part of the neighbours' states, so their weight in the filled states can be too high.", "The f shell of La is empty in the free atom, so its count is mixed in from other states, and its weight in the filled states depends much on the projection.", "These states are calculated without spin–orbit coupling, which would split Se 4p.", "The remaining notes are on the crystal's structure and ground state.", "A partly filled 5f shell has several states in r²SCAN, and a calculation can end in one that is up to 0.1 eV per atom above the lowest, with another gap and another ranking of the magnetic orders.", "r²SCAN puts the filled 5f levels of plutonium too high and the empty ones too low, so the real gap may be much wider than r²SCAN's.", "r²SCAN can choose the wrong magnetic order, or give one to a crystal that really has none."], "caution": "The crystal's structure or ground state is in some doubt; see the notes after the results.", "values": {"filled_shells": {"La 5d": {"electrons_per_atom": 1.3, "centre_eV": -4.88, "lower_mark_eV": -6.1, "upper_mark_eV": -2.3}, "La 4f": {"electrons_per_atom": 0.2, "centre_eV": -3.78, "lower_mark_eV": -5.4, "upper_mark_eV": -1.3}, "Cu 3d": {"electrons_per_atom": 9.8, "centre_eV": -2.84, "lower_mark_eV": -4.5, "upper_mark_eV": -1.6}, "Pu 6d": {"electrons_per_atom": 1.3, "centre_eV": -4.88, "lower_mark_eV": -6.3, "upper_mark_eV": -2.0}, "Pu 5f": {"electrons_per_atom": 5.3, "centre_eV": -1.05, "lower_mark_eV": -3.1, "upper_mark_eV": -0.2}, "O 2p": {"electrons_per_atom": 4.7, "centre_eV": -4.66, "lower_mark_eV": -5.6, "upper_mark_eV": -3.6}, "Se 4p": {"electrons_per_atom": 4.8, "centre_eV": -4.38, "lower_mark_eV": -6.3, "upper_mark_eV": -1.4}}, "shares_within_0.3_eV_of_the_valence_band_top_percent": {"Pu 5f": 87, "Se 4p": 4, "Cu 3d": 2, "O 2p": 2, "Pu 6d": 1, "La 5d": 1, "the rest": 2}, "shares_within_0.3_eV_of_the_conduction_band_bottom_percent": {"Pu 5f": 87, "Pu 6d": 4, "O 2p": 2, "Se 4p": 2, "Cu 3d": 1, "La 5d": 1, "La 4f": 1, "the rest": 3}, "shares_of_the_highest_filled_state_percent": {"Pu 5f": 80, "Se 4p": 10, "Cu 3d": 4, "O 2p": 2, "Pu 6d": 1, "the rest": 2}, "shares_of_the_lowest_empty_state_percent": {"Pu 5f": 78, "Pu 6d": 7, "Se 4p": 4, "Cu 3d": 2, "O 2p": 1, "La 5d": 1, "the rest": 7}, "other_spins_edge_below_the_valence_band_top_eV": 0.73, "other_spins_edge_above_the_conduction_band_bottom_eV": 0.86, "top_and_bottom_have_opposite_spins": false}, "structure": {"cell": {"a": 4.004, "c": 8.806}, "sites": [["La", "1a", 0, 0, 0], ["Cu", "2c", 0.5, 0, 0.3639], ["Pu", "1b", 0.5, 0.5, 0.719], ["O", "2c", 0.5, 0, 0.8546], ["Se", "1a", 0, 0, 0.532], ["Se", "1b", 0.5, 0.5, 0.1911]], "relaxed_in": "r²SCAN", "starting_structure": "a calculated one from the Open Quantum Materials Database"}, "ground_state": {"method": "r²SCAN", "program": "our DFT code", "energy_above_hull_meV_per_atom": null, "magnetic_order": "ferromagnetic", "kind_of_order_is_decided_in_this_method": false}, "notes_on_the_results": {"notes": ["The remaining notes are on the crystal's structure and ground state.", "The ground state's moments on plutonium are the spins alone, without the orbital moments that spin–orbit coupling brings. The real moments on plutonium, and their order, may be quite different, or they may vanish.", "The magnetic order is undecided, since the lowest states are too close to rank with confidence.", "An order of the f orbitals strains the crystal by up to 0.4% and shifts atoms by up to 0.06 Å, which is averaged out in the structure that is given.", "The f electrons can settle in several states here, and a plain start needn't reach the lowest. So after a first relaxation and search of the magnetic orders, our DFT code searched for it, on coarse settings and with no symmetry imposed. The r²SCAN structure and order were then found again, starting from that search's orbitals, which may have less symmetry than the structure that is given. A lower state may still exist, as in a larger cell. The crystal isn't compared with competing phases, since their orbitals weren't searched in that way. The ground state wasn't run with spin–orbit coupling, since such a run can't be started from chosen orbitals here."]}, "run_times": {"this_property": ["Our DFT code, r²SCAN single point with density of states (8 atoms, 224 k-points, 1,372-point k-mesh for the density of states, spin-polarised): 16 min on 4 vCPUs (Intel Xeon)."]}}